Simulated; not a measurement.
{"formula": "BaMnAlF7", "space_group": "C2/c", "property": "Bader charges", "method": {"name": "r²SCAN+U (U = 1.7 eV on Mn), with Bader's analysis of the density", "program": "our DFT code", "known_error": "In our tests on over 100 crystals, our DFT code's and VASP's mean charges of an element differed by 0.01 e in the median, and by about 0.3 e at most, in perchlorates, where our DFT code's match a calculation with all the electrons."}, "notes": ["Sites are numbered by element in the order of the structure's list, and are given only where an element's atoms differ by 0.05 e or more.", "A Bader charge is not an oxidation state: in a salt it's usually smaller, and in an alloy it also counts how the atoms share the space.", "Our own script averages the atoms' charges, and gives any maximum of the density on a bond between two like atoms of a non-metal or metalloid to those atoms.", "The remaining notes are on the crystal's structure and ground state.", "In our tests on five chlorides and bromides, the gap in r²SCAN with a U was up to 1.5 eV too narrow. We have tested no fluoride, whose gap may be several eV too narrow.", "r²SCAN+U can choose the wrong magnetic order, or give one to a crystal that really has none."], "structure": {"cell": {"a": 13.701, "b": 5.21, "c": 14.49, "beta": 91.62}, "sites": [["Ba", "8f", 0.19, 0.462, 0.1211], ["Mn", "4a", 0, 0, 0], ["Mn", "4e", 0, 0.9524, 0.25], ["Al", "8f", 0.1193, 0.4926, 0.8751], ["F", "8f", 0.0023, 0.3987, 0.6571], ["F", "8f", 0.063, 0.0724, 0.1293], ["F", "8f", 0.0814, 0.3333, 0.4756], ["F", "8f", 0.1187, 0.2302, 0.302], ["F", "8f", 0.1274, 0.2058, 0.9507], ["F", "8f", 0.1619, 0.2906, 0.7814], ["F", "8f", 0.2435, 0.4475, 0.4116]], "relaxed_in": "r²SCAN+U (U = 1.7 eV on Mn)", "starting_structure": "a calculated one from the Materials Project"}, "values": {"mean_charges_e": {"Ba": 1.77, "Mn": 1.67, "Al": 2.63, "F": -0.87}, "charges_of_unlike_sites_e": {"F1": -0.87, "F2": -0.82, "F3": -0.87, "F4": -0.88, "F5": -0.87, "F6": -0.88, "F7": -0.88}, "mean_basin_volumes_Å3": {"Ba": 23.2, "Mn": 10.0, "Al": 3.0, "F": 13.3}}, "ground_state": {"method": "r²SCAN+U", "program": "our DFT code", "energy_above_hull_meV_per_atom": 0, "magnetic_order": "ferrimagnetic"}, "notes_on_the_results": {"notes": ["The remaining notes are on the crystal's structure and ground state.", "Its opposed Mn moments are equal, as in an antiferromagnet, and it counts as ferrimagnetic only because no symmetry relates their sites."]}, "run_times": {"this_property": ["Our DFT code, r²SCAN+U single point with Bader charges (40 atoms, 96 k-points, spin-polarised): 90 s on 16 vCPUs (AMD EPYC)."]}}